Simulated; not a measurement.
{"formula": "Ta3TeBr4Cl3", "space_group": "P3m1", "property": "Bader charges", "method": {"name": "r²SCAN+rVV10, with Bader's analysis of the density", "program": "our DFT code", "known_error": "In our tests on over 100 crystals, our DFT code's and VASP's mean charges of an element differed by 0.01 e in the median, and by about 0.3 e at most, in perchlorates, where our DFT code's match a calculation with all the electrons."}, "notes": ["A Bader charge is not an oxidation state: in a salt it's usually smaller, and in an alloy it also counts how the atoms share the space.", "Our own script averages the atoms' charges, and gives any maximum of the density on a bond between two like atoms of a non-metal or metalloid to those atoms.", "The values leave out spin–orbit coupling."], "caution": "The crystal's structure or ground state is in some doubt; see the notes after the results.", "structure": {"cell": {"a": 7.07, "c": 6.655}, "sites": [["Ta", "3d", 0.135, 0.865, 0], ["Te", "1a", 0, 0, 0.3202], ["Br", "1b", "1/3", "2/3", 0.7782], ["Br", "3d", 0.5014, 0.4986, 0.2089], ["Cl", "3d", 0.8361, 0.1639, 0.7665]], "relaxed_in": "r²SCAN+rVV10", "starting_structure": "a calculated one, made by putting other elements into a structure from the Materials Project or the Crystallography Open Database and relaxing it with the learned potential PET-OMat"}, "values": {"mean_charges_e": {"Ta": 1.53, "Te": -0.42, "Br": -0.59, "Cl": -0.61}, "mean_basin_volumes_Å3": {"Ta": 14.2, "Te": 34.8, "Br": 32.0, "Cl": 27.2}}, "ground_state": {"method": "r²SCAN+rVV10", "program": "our DFT code", "energy_above_hull_meV_per_atom": 1, "magnetic_order": "none"}, "notes_on_the_results": {"notes": ["The remaining notes are on the crystal's structure and ground state.", "At its size, the gap in r²SCAN+rVV10 is typically 20 to 40% too narrow, by our tests, and can be under half the real one."]}, "run_times": {"this_property": ["Our DFT code, r²SCAN+rVV10 single point with Bader charges (11 atoms, 144 k-points): 48 s on 4 vCPUs (Intel Xeon)."]}}